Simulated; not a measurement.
{"formula": "Ga2S3", "space_group": "P6_1", "property": "self-trapping of a carrier as a small polaron", "of": {"carrier": "electron"}, "method": {"name": "r²SCAN supercell at one k-point, searched from several distortions in PBEsol, with the carrier's self-interaction avoided by taking its energy from an orbital of the distorted, neutral cell and its forces from a run with a twentieth of it, and corrected for the cell's size", "program": "VASP 6.6.1, with our DFT code for the permittivities, and pydefect 0.10.1 for the correction", "known_error": "In 34 cases in oxides and halides, of which only three were free holes, it agreed with measurement on whether a carrier traps itself."}, "notes": ["A starting distortion around a single atom was calculated for Ga, and for no other element.", "The remaining notes are on the crystal's structure and ground state.", "The gap in r²SCAN is typically 20 to 30% too narrow, by our tests."], "structure": {"cell": {"a": 6.477, "c": 18.14}, "sites": [["Ga", "6a", 0.0055, 0.3316, 0], ["Ga", "6a", 0.0183, 0.364, 0.6636], ["S", "6a", 0.0014, 0.3457, 0.872], ["S", "6a", 0.0149, 0.3337, 0.5363], ["S", "6a", 0.0138, 0.6744, 0.7113]], "relaxed_in": "r²SCAN", "starting_structure": "a calculated one from the Materials Cloud three-dimensional crystals database, as copied in the data set Massive Atomic Diversity"}, "values": {"trapping_energy_eV": 0.0}, "ground_state": {"method": "r²SCAN", "program": "our DFT code", "energy_above_hull_meV_per_atom": 0, "magnetic_order": "none"}, "notes_on_the_results": {"notes": ["The supercell has 90 atoms, and its images lie 11.2 Å apart. In that cell, at one mean-value k-point, away from Γ, VASP relaxed three starting distortions with PBEsol, and then with r²SCAN the two lowest that stayed localised. In r²SCAN, at that k-point, the undistorted cell's lowest empty orbital is 51% on S and 49% on Ga, counting only what lies within spheres about the atoms, which would miss much of it if it is s-like. The electron's level is the energy of the lowest empty orbital of the distorted, neutral cell.", "A localised electron is only metastable, and costs 0.19 eV more than a free one at the conduction-band bottom. So the trapping energy is given as 0. Its level lies 0.65 eV below that edge, and the distortion costs 0.84 eV.", "40% of its orbital is on one Ga, with 34% in all on three S nearby. The Ga's 4 bonds to S, of 2.20 to 2.33 Å, lengthen by between 0.09 and 0.21 Å. The Ga moves 0.18 Å relative to those neighbours.", "These energies already include pydefect's correction for the cell's small size, mostly for the ions' polarisation beyond it. It lowers the electron's energy by 0.09 eV and deepens its level by 0.19 eV, but those parts depend on the supercell, and only the totals belong to the crystal. The correction uses a high-frequency permittivity of 5.4 to 5.6 by axis, and a static permittivity of 8.5 to 10.9 by axis."]}, "run_times": {"this_property": ["Our DFT code, r²SCAN single point (30 atoms, 32 k-points): 25 s on 4 vCPUs (AMD EPYC).", "Our DFT code, r²SCAN DFPT Γ-point phonons, permittivity and Born charges with their ground state (30 atoms, 50 k-points, further k-points of its own for the field's response): 4.8 min on 16 vCPUs (AMD EPYC).", "pydefect, finite-size charge corrections, 5 runs: 3 to 9 s each on 4 vCPUs, summing to 26 s."]}}